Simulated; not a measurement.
{"formula": "FeCuAl2", "space_group": "P4/mmm", "property": "electron–phonon coupling and superconductivity", "method": {"name": "An attempt at harmonic phonons and their coupling to the electrons by linear response in r²SCAN, without spin–orbit coupling, and then at the isotropic Eliashberg equations, with an assumed μ* of 0.13, the conventional value (arXiv:cond-mat/9604124), which we take at the phonons' root mean square energy", "program": "dft", "known_error": "In our tests on 39 superconductors it gave 0.3 to 5.5 times the measured transition temperature, and typically 1.3 times, on 20 its λ was typically 1.5 times the value inferred from experiment, and a few metals that hardly superconduct, or don't, got transitions of up to 12 K."}, "notes": ["The remaining notes are on the crystal's structure and ground state.", "r²SCAN can give a metal moments that are too large, or that the real one lacks, and can choose the wrong order."], "caution": "Some of these results are doubtful; see the notes after them.", "values": {"electron_phonon_coupling_lambda": null, "superconducting_temperature_K": null}, "structure": {"cell": {"a": 2.937, "c": 5.739}, "sites": [["Fe", "1a", 0, 0, 0], ["Cu", "1b", 0, 0, 0.5], ["Al", "2h", 0.5, 0.5, 0.2339]], "relaxed_in": "r²SCAN", "starting_structure": "a calculated one from the Alexandria database"}, "ground_state": {"method": "r²SCAN", "program": "dft", "energy_above_hull_meV_per_atom": 0, "magnetic_order": "antiferromagnetic"}, "notes_on_the_results": {"notes": ["No value is given. The ground state has moments, which a run in PBEsol didn't keep, and this calculation is of the crystal without them.", "The run's numbers follow all the same. They may be far off.", "The DFT code relaxed the crystal again in r²SCAN, where its volume is 2.2% smaller. Linear response gave its harmonic phonons and their coupling to the electrons, on a mesh that stands for a supercell 12 Å wide. The electrons' smearing of 0.4 eV, with which the phonons were calculated, can hide a weak charge-density wave. For the sums over the Fermi surface, the phonons and their coupling were interpolated onto a much denser mesh.", "Coupling: λ = 0.26, with 0.49 states per eV per atom at r²SCAN's Fermi level. The density of states is averaged over much less than 0.1 eV, and a mean over that range differs from it. The phonons that couple have a logarithmic mean of 20.1 meV and a root mean square of 29.3 meV, so λ⟨ω²⟩ = 225 meV². That product goes inversely as the mass of the atoms that move, so it weighs light atoms most, and compares the strength of scattering only between crystals of like masses. The highest phonon is 54.4 meV.", "Phonons under 22.4 meV give half of λ. By wavevector, the 21% of the zone that couples most strongly gives half. The three lowest of the 12 branches give 47%. By the atoms that move, Fe gives 0.07, Cu gives 0.08 and Al gives 0.11.", "Transition: the isotropic Eliashberg equations give none down to 0.1 K with an assumed repulsion of μ* = 0.13, or even 0.10.", "The coupling makes the electrons 1 + λ = 1.26 times as heavy, and with that their heat capacity over the temperature is γ = 5.83 mJ/(mol K²) per formula unit. The bands alone give a plasma energy of E = 5.1 eV and a Fermi speed of v = 0.50 × 10⁶ m/s, in the mean over directions. With no isotropic transition, no gap, penetration depth or coherence length is given.", "With an eighth of the points on the mesh for the Fermi surface, λ comes out 2% higher. The density of states on the mesh for the Fermi surface is 6% above the converged one, so λ is probably about as much too high. The figure that is given for the states at the Fermi level is the converged one, and not the mesh's. The phonons' own mesh wasn't refined.", "The Fermi level lies on a narrow peak, where the density of states is 41% above its mean over about 0.2 eV either way. The smeared phonons don't feel that peak, and scattering would wash it out, so λ may be too high."]}, "run_times": {"this_property": ["r²SCAN single point (4 atoms, 192 k-points): 6 s on 4 vCPUs (Intel Xeon).", "r²SCAN relaxation (4 atoms, 810 k-points, 6 steps): 13 s on 4 vCPUs (Intel Xeon).", "r²SCAN relaxation (4 atoms, 4,096 k-points, 5 steps): 8 s on 16 vCPUs (Intel Xeon).", "r²SCAN DFPT electron–phonon coupling with its ground state, Boltzmann resistivity and Eliashberg equations (4 atoms, 864 k-points, 32-point q-mesh, 23,328-point fine k- and q-mesh): 16 min on 16 vCPUs (Intel Xeon).", "Together these used 4.4 vCPU-hours."]}}